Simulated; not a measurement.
{"formula": "C8H5ClIN3", "space_group": "Pna2_1", "property": "Bader charges", "method": {"name": "r²SCAN+rVV10, with Bader's analysis of the density", "program": "our DFT code", "known_error": "In our tests on over 100 crystals, our DFT code's and VASP's mean charges of an element differed by 0.01 e in the median, and by about 0.3 e at most, in perchlorates, where our DFT code's match a calculation with all the electrons."}, "notes": ["Sites are numbered by element in the order of the structure's list, and are given only where an element's atoms differ by 0.05 e or more.", "A Bader charge is not an oxidation state: in a salt it's usually smaller, and in an alloy it also counts how the atoms share the space.", "Our own script averages the atoms' charges, and gives any maximum of the density on a bond between two like atoms of a non-metal or metalloid to those atoms.", "The values leave out spin–orbit coupling.", "The remaining notes are on the crystal's structure and ground state.", "In a crystal of molecules, the gap in r²SCAN+rVV10 was typically 35 to 45% narrower than by G₀W₀ in our tests."], "values": {"mean_charges_e": {"C": 0.16, "H": 0.1, "N": -0.6, "I": 0.26, "Cl": -0.26}, "charges_of_unlike_sites_e": {"C1": 0.54, "C2": 0.32, "C3": 0.33, "C4": 0.02, "C5": 0.01, "C6": 0.04, "C7": 0.05, "C8": -0.01, "N1": -0.7, "N2": -0.67, "N3": -0.42}, "mean_basin_volumes_Å3": {"C": 10.4, "H": 6.8, "N": 12.7, "I": 44.1, "Cl": 30.3}}, "structure": {"cell": {"a": 17.055, "b": 4.145, "c": 13.16}, "sites": [["C", "4a", 0.0227, 0.0429, 0], ["C", "4a", 0.049, 0.118, 0.098], ["C", "4a", 0.1818, 0.5368, 0.9498], ["C", "4a", 0.1927, 0.5512, 0.845], ["C", "4a", 0.1918, 0.3806, 0.3721], ["C", "4a", 0.2055, 0.365, 0.476], ["C", "4a", 0.2318, 0.6959, 0.0165], ["C", "4a", 0.2438, 0.2233, 0.3074], ["H", "4a", 0.0257, 0.1066, 0.4761], ["H", "4a", 0.1423, 0.5142, 0.3423], ["H", "4a", 0.1531, 0.426, 0.7945], ["H", "4a", 0.2224, 0.6837, 0.0976], ["H", "4a", 0.2338, 0.2333, 0.2261], ["N", "4a", 0.0684, 0.1942, 0.9337], ["N", "4a", 0.1108, 0.313, 0.0911], ["N", "4a", 0.12, 0.352, 0.991], ["I", "4a", 0.0008, 0.9729, 0.2342], ["Cl", "4a", 0.1421, 0.5568, 0.5598]], "relaxed_in": "r²SCAN+rVV10", "starting_structure": "a measured one from the Crystallography Open Database"}, "ground_state": {"method": "r²SCAN+rVV10", "program": "our DFT code", "energy_above_hull_meV_per_atom": 386, "magnetic_order": "none"}, "run_times": {"this_property": ["Our DFT code, r²SCAN+rVV10 single point with Bader charges (72 atoms, 60 k-points): 1.7 min on 16 vCPUs (Intel Xeon)."]}}